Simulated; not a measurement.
{"series": "Guests making the same hops into vacancies of amorphous Ni₅₀Zr₅₀, in which only the guest changes", "guest": "Na", "host": "amorphous Ni₅₀Zr₅₀", "what": "One Na atom on a site of Ni or Zr, hopping into a vacancy of that site's element beside it. A real glass needn't diffuse by vacancies, which can close up, above all when it's warm.", "method": "Plane-wave PAW DFT in our DFT code, in neutral cells at the host's own lattice, with a Gaussian smearing of 0.1 eV and no vibrational terms. r²SCAN relaxed the atoms to about 0.025 eV/Å, and ran climbing-image elastic bands to 0.06, at the one k-point (¼, ¼, ¼) and without the program's default test that a top has only one unstable direction. Its energies are single points with a search for lower electronic states, on a shifted 2×2×2 mesh, with a smooth cutoff centred on 510 eV, and are extrapolated to no smearing. PBEsol and RPBE have the same structures, scaled to the host's volume in that functional, with no relaxation or search of their own, so a very low barrier can come out negative. They start from r²SCAN's state, or for a foreign guest from V to Ni afresh, with a moment on it.", "search": "The learned potential PET-MAD-S 1.6 tried 96 random vacancies, each with up to three of its nearest like atoms. 54 stayed open at both ends of a hop with a barrier, and each took its easiest such hop. r²SCAN ran 12 of them for the host's own atom, and these are among those that it confirmed. So they aren't a fair sample of all its sites, and probably favour that atom over a guest. A guest starts from that atom's band. The potential also relaxed three bowed paths for it, and r²SCAN ran the lowest that went another way, if that was about as low. Other neighbours' hops, and the vacancy's way back round the guest, weren't tried.", "definitions": "The substitution energy is that of exchanging a host atom for the guest, with both elements as reservoirs. It and the binding count from any lower state to which the host relaxed once its atom was put back (host_settled_by_eV). A vacancy's formation energy is against its own element too. The binding is positive where the guest makes the vacancy cheaper to form. The barrier is the path's top over its start. The activation over the host's own atom is the guest's barrier, less that atom's on the same hop and less the binding. An element's reference is its crystal, relaxed in each functional: body-centred cubic Na; face-centred cubic Ni (μB an atom: 0.7 in r²SCAN, 0.6 in PBEsol, 0.7 in RPBE); hexagonal close-packed Zr. A rate is (kT/h) exp(−barrier/kT), with that prefactor assumed, for a guest that is already at the start. It ignores the hop back, and so is no rate of diffusion. Neighbours lie within 0.45 Å of the sum of the two covalent radii. Charges and volumes are Bader's, and are null where the program warned of unstable basins at or beside the guest, and for Be, whose charges proved erratic. Moments are Hirshfeld's, and in a host that is otherwise no magnet a small one on the cell alone may be an artefact. atoms_near lists those within 3.6 Å of the guest, by their x, y and z from it in Å. band is at the one k-point, and gives each image's distance of the guest from its start in Å, and its energy in eV. Of the other bands, an unfinished one was usually stopped as too high, so its top is no saddle, and one to no well ends under 0.05 eV below its top. band's_warnings are the program's own codes. estimated_change_at_a_relaxed_volume_eV comes from the pressures and the bulk modulus, and isn't included in any value.", "lab_check": "This missed its check. In 14 cases in glasses of metals alone, changes between guests in the main method's mean activation over the host's own atom were set against those in measured activation energies of diffusion (Hahn et al., 1987; Dörner and Mehrer, 1991; Sharma et al., 1994; Faupel et al., 2003). They were off by a mean of 0.28 eV, or 99% of their measured size, and 3 of the 6 over 0.3 eV had the right sign. No barrier, binding, substitution energy or vacancy's energy was checked by itself.", "known_errors": "Sites differ, and one guest's barriers in one host scatter by a median 60% of their mean. A missed path leaves a barrier too high. Twice as many bowed paths from another seed moved 48 barriers by a mean of 0.000 eV (0.0% of their mean size). Going from the one k-point to the mesh moved 1309 barriers of voids and vacancies by a mean of 0.05 eV (5% of their mean size), and a 3×3×3 mesh then moved 16 voids' barriers by a mean of 0.02 eV (1% of their mean size). VASP's r²SCAN, on the same structures, differed from 23 barriers by a mean of 0.005 eV (0.5% of their mean size). The test of a top's order left 13 voids' barriers unchanged, 12 of them in metallic glasses. Three more, in trial cells of nitrides, gave no comparison, as the repeat found a lower start. No larger cell was tried.", "the_host": {"cells": "3 periodic cells with no surface, chosen from four or five for a low energy and no strong Bragg peak, though so small a cell can be partly ordered or demixed. Learned potentials quenched them from the melt (NEP89, under 1 GPa, at about 1, 20 and 30 K/ps). The learned PET-MAD-S 1.6 annealed each briefly and kept whichever of 380 or more local disturbances, swaps of unlike atoms among them, lowered it, and r²SCAN relaxed it to about zero stress. Such a glass can still settle further, and a deposited film can be more porous, less pure or crystalline.", "atoms_in_a_cell": {"Ni": 50, "Zr": 50}, "in_r²SCAN_without_spin": {"density_g_cm3": 7.52, "one_cell's_rough_bulk_modulus_GPa": 140, "states_at_the_Fermi_level_per_eV_and_atom": 0.84, "mean_Bader_charges_e": {"Ni": -1.28, "Zr": 1.28}}}, "over_the_hops": {"on_Ni_sites": {"substitution_energy_eV": {"count": 2, "mean": {"r²SCAN": 3.33, "PBEsol": 3.36, "RPBE": 3.3}, "r²SCAN's_range": [3.22, 3.44], "r²SCAN's_standard_error": 0.11, "methods'_agreement_beyond_0.05_eV": {"on_each_member's_sign": {"agree": 2, "disagree": 0}, "on_each_pair's_order": {"agree": 1, "disagree": 0}}}, "binding_to_the_vacancy_eV": {"count": 1, "mean": {"r²SCAN": 0.19, "PBEsol": 0.16, "RPBE": 0.13}, "methods'_agreement_beyond_0.05_eV": {"on_each_member's_sign": {"agree": 1, "disagree": 0}}}, "barrier_eV": {"count": 1, "mean": {"r²SCAN": 0.12, "PBEsol": 0.13, "RPBE": 0.1}, "methods'_agreement_beyond_0.05_eV": {"on_each_member's_sign": {"agree": 1, "disagree": 0}}}, "activation_over_the_host's_own_atom_eV": {"count": 1, "mean": {"r²SCAN": -0.67, "PBEsol": -0.62, "RPBE": -0.61}, "methods'_agreement_beyond_0.05_eV": {"on_each_member's_sign": {"agree": 1, "disagree": 0}}}}, "on_Zr_sites": {"substitution_energy_eV": {"count": 2, "mean": {"r²SCAN": 1.95, "PBEsol": 2.04, "RPBE": 1.9}, "r²SCAN's_range": [1.9, 2.01], "r²SCAN's_standard_error": 0.05, "methods'_agreement_beyond_0.05_eV": {"on_each_member's_sign": {"agree": 2, "disagree": 0}, "on_each_pair's_order": {"agree": 1, "disagree": 0}}}, "binding_to_the_vacancy_eV": {"count": 1, "mean": {"r²SCAN": 0.14, "PBEsol": 0.17, "RPBE": 0.17}, "methods'_agreement_beyond_0.05_eV": {"on_each_member's_sign": {"agree": 1, "disagree": 0}}}, "barrier_eV": {"count": 1, "mean": {"r²SCAN": 0.08, "PBEsol": 0.11, "RPBE": 0.1}, "methods'_agreement_beyond_0.05_eV": {"on_each_member's_sign": {"agree": 1, "disagree": 0}}}, "activation_over_the_host's_own_atom_eV": {"count": 1, "mean": {"r²SCAN": -0.21, "PBEsol": -0.21, "RPBE": -0.25}, "methods'_agreement_beyond_0.05_eV": {"on_each_member's_sign": {"agree": 1, "disagree": 0}}}}}, "hops": [{"hop": 1, "cell": 1, "between_sites_of": "Ni", "no_barrier": "From both sites the guest relaxed to within 1 Å of one place, so it makes no hop between them.", "no_binding": "The guest's places with and without the vacancy are 1.2 Å apart, so the difference between two sites might count as binding.", "doubts": ["At the start, the guest lies over 1 Å from its place in the hop of the host's own atom."], "substitution_energy_eV": {"r²SCAN": 3.22, "PBEsol": 3.33, "RPBE": 3.25}, "barrier_of_the_host's_own_atom_eV": {"r²SCAN": 0.18, "PBEsol": 0.24, "RPBE": 0.22}, "vacancy's_formation_energy_with_no_guest_eV": {"r²SCAN": 1.71, "PBEsol": 1.78, "RPBE": 1.68}, "in_r²SCAN": {"with_no_vacancy": {"distance_from_the_site_Å": 0.5, "neighbours": {"Ni": {"count": 3, "shortest_Å": 2.48, "mean_Å": 2.71}, "Zr": {"count": 8, "shortest_Å": 2.75, "mean_Å": 3.11}}, "charge_e": 0.67, "volume_Å³": 7.6, "moment_μB": 0.0}, "at_the_start": {"neighbours": {"Ni": {"count": 3, "shortest_Å": 2.8, "mean_Å": 2.96}, "Zr": {"count": 9, "shortest_Å": 2.87, "mean_Å": 3.28}}, "charge_e": 0.69, "volume_Å³": 8.3, "moment_μB": 0.0, "atoms_near": "Ni -0.86 -2.49 0.96; Zr 2.01 2.03 -0.30; Zr -0.45 -0.58 2.80; Zr -0.96 -2.11 -1.79; Ni 0.06 2.74 1.22; Ni 1.81 1.06 2.25; Zr 0.16 0.90 -2.99; Zr -2.40 1.86 0.96; Zr 3.22 -0.95 0.43"}}}, {"hop": 2, "cell": 1, "between_sites_of": "Zr", "barrier_eV": {"r²SCAN": 0.08, "PBEsol": 0.11, "RPBE": 0.1}, "end_over_start_eV": {"r²SCAN": -0.57, "PBEsol": -0.66, "RPBE": -0.63}, "substitution_energy_eV": {"r²SCAN": 1.9, "PBEsol": 1.95, "RPBE": 1.8}, "binding_to_the_vacancy_eV": {"r²SCAN": 0.14, "PBEsol": 0.17, "RPBE": 0.17}, "activation_over_the_host's_own_atom_eV": {"r²SCAN": -0.21, "PBEsol": -0.21, "RPBE": -0.25}, "barrier_of_the_host's_own_atom_eV": {"r²SCAN": 0.15, "PBEsol": 0.15, "RPBE": 0.18}, "vacancy's_formation_energy_with_no_guest_eV": {"r²SCAN": 2.95, "PBEsol": 3.17, "RPBE": 2.8}, "log10_of_the_hop's_rate_per_s": {"100 °C": {"r²SCAN": 11.8, "PBEsol": 11.4, "RPBE": 11.5, "spread": 0.4}, "400 °C": {"r²SCAN": 12.5, "PBEsol": 12.3, "RPBE": 12.4, "spread": 0.2}}, "in_r²SCAN": {"with_no_vacancy": {"distance_from_the_site_Å": 0.2, "neighbours": {"Ni": {"count": 6, "shortest_Å": 2.64, "mean_Å": 2.91}, "Zr": {"count": 9, "shortest_Å": 3.1, "mean_Å": 3.32}}, "charge_e": 0.73, "volume_Å³": 8.0, "moment_μB": 0.0}, "at_the_start": {"neighbours": {"Ni": {"count": 5, "shortest_Å": 2.62, "mean_Å": 2.82}, "Zr": {"count": 7, "shortest_Å": 3.05, "mean_Å": 3.27}}, "charge_e": 0.72, "volume_Å³": 8.4, "moment_μB": 0.0, "atoms_near": "Ni 2.42 0.34 0.95; Ni -2.57 -0.05 -0.56; Ni 1.28 2.32 -0.63; Ni 1.00 -2.03 -1.85; Zr -1.59 -2.20 -1.40; Zr -1.50 2.68 -0.30; Ni 0.03 -3.18 0.49; Zr -1.84 -2.00 1.74; Zr 2.75 0.16 -1.86; Zr 2.48 -2.20 0.45; Zr 0.95 -0.28 3.21; Ni -1.59 2.09 2.19; Zr 1.10 2.73 1.85"}, "at_the_top": {"neighbours": {"Ni": {"count": 4, "shortest_Å": 2.59, "mean_Å": 2.69}, "Zr": {"count": 6, "shortest_Å": 3.02, "mean_Å": 3.37}}, "charge_e": 0.73, "volume_Å³": 8.8, "moment_μB": 0.0, "atoms_near": "Ni 1.30 2.22 0.34; Ni -2.54 -0.24 0.48; Ni 0.98 -2.30 -0.94; Ni 2.28 0.19 1.80; Zr 2.86 -0.05 -0.99; Zr -1.70 -2.50 -0.38; Zr -1.57 2.59 0.71"}, "moving_most_across_the_top": "the guest", "at_the_end": {"neighbours": {"Ni": {"count": 7, "shortest_Å": 2.75, "mean_Å": 3.07}, "Zr": {"count": 7, "shortest_Å": 3.17, "mean_Å": 3.35}}, "charge_e": 0.74, "volume_Å³": 8.8, "moment_μB": 0.0}, "jump_Å": 2.85, "neighbours_left_behind": 6, "other_atoms_that_moved_over_1_Å": [], "band": [[0.0, 0.0], [0.5, 0.06], [0.9, 0.09], [1.3, 0.05], [1.9, -0.17], [2.4, -0.41], [2.7, -0.52], [2.9, -0.56]], "moved_with_spin": false, "rise_in_the_cell's_pressure_from_start_to_top_GPa": 0.05, "estimated_change_at_a_relaxed_volume_eV": {"barrier": 0.0}}}, {"hop": 3, "cell": 2, "between_sites_of": "Zr", "no_barrier": "The guest hardly rests at its start, as its path rises by under 0.05 eV, on the band or in the single points.", "no_binding": "The pair falls from its start with hardly any barrier, so that is no resting place.", "substitution_energy_eV": {"r²SCAN": 2.01, "PBEsol": 2.13, "RPBE": 1.99}, "barrier_of_the_host's_own_atom_eV": {"r²SCAN": 0.14, "PBEsol": 0.2, "RPBE": 0.16}, "vacancy's_formation_energy_with_no_guest_eV": {"r²SCAN": 1.67, "PBEsol": 1.68, "RPBE": 1.5}, "in_r²SCAN": {"with_no_vacancy": {"distance_from_the_site_Å": 0.1, "neighbours": {"Ni": {"count": 6, "shortest_Å": 2.69, "mean_Å": 2.81}, "Zr": {"count": 7, "shortest_Å": 2.83, "mean_Å": 3.16}}, "charge_e": 0.71, "volume_Å³": 7.5, "moment_μB": 0.0}, "at_the_start": {"neighbours": {"Ni": {"count": 6, "shortest_Å": 2.51, "mean_Å": 2.85}, "Zr": {"count": 7, "shortest_Å": 2.81, "mean_Å": 3.27}}, "charge_e": 0.72, "volume_Å³": 7.9, "moment_μB": 0.0, "atoms_near": "Ni 1.07 -1.78 1.41; Ni 2.24 0.56 1.50; Zr 0.78 2.57 0.83; Ni -1.52 -2.22 -0.91; Ni 0.61 2.12 -1.93; Ni 2.62 0.87 -1.13; Zr -2.95 -0.39 0.43; Zr 1.04 -2.13 -1.84; Ni -1.79 1.67 1.85; Zr -1.60 0.05 -2.67; Zr -2.16 2.57 -0.56; Ni 1.07 0.05 -3.33"}}}, {"hop": 4, "cell": 3, "between_sites_of": "Ni", "barrier_eV": {"r²SCAN": 0.12, "PBEsol": 0.13, "RPBE": 0.1}, "end_over_start_eV": {"r²SCAN": -0.32, "PBEsol": -0.17, "RPBE": -0.25}, "substitution_energy_eV": {"r²SCAN": 3.44, "PBEsol": 3.38, "RPBE": 3.35}, "binding_to_the_vacancy_eV": {"r²SCAN": 0.19, "PBEsol": 0.16, "RPBE": 0.13}, "activation_over_the_host's_own_atom_eV": {"r²SCAN": -0.67, "PBEsol": -0.62, "RPBE": -0.61}, "barrier_of_the_host's_own_atom_eV": {"r²SCAN": 0.6, "PBEsol": 0.59, "RPBE": 0.57}, "vacancy's_formation_energy_with_no_guest_eV": {"r²SCAN": 1.24, "PBEsol": 1.26, "RPBE": 1.25}, "log10_of_the_hop's_rate_per_s": {"100 °C": {"r²SCAN": 11.3, "PBEsol": 11.2, "RPBE": 11.6, "spread": 0.4}, "400 °C": {"r²SCAN": 12.3, "PBEsol": 12.2, "RPBE": 12.4, "spread": 0.2}}, "in_r²SCAN": {"with_no_vacancy": {"distance_from_the_site_Å": 0.3, "neighbours": {"Ni": {"count": 2, "shortest_Å": 2.93, "mean_Å": 2.94}, "Zr": {"count": 8, "shortest_Å": 2.86, "mean_Å": 2.98}}, "charge_e": 0.65, "volume_Å³": 7.9, "moment_μB": 0.0}, "at_the_start": {"neighbours": {"Ni": {"count": 2, "shortest_Å": 3.0, "mean_Å": 3.14}, "Zr": {"count": 8, "shortest_Å": 2.89, "mean_Å": 2.99}}, "charge_e": 0.65, "volume_Å³": 8.2, "moment_μB": 0.0, "atoms_near": "Zr -1.83 1.10 1.96; Zr 1.06 -2.64 -0.54; Zr 2.37 0.96 -1.41; Zr -0.80 2.30 -1.66; Zr 1.98 1.00 1.99; Ni -0.10 2.75 1.19; Zr -1.06 -2.12 1.90; Zr -2.92 -0.94 -0.33; Zr 0.08 -0.61 -3.11; Ni -1.34 -2.40 -1.80"}, "at_the_top": {"neighbours": {"Ni": {"count": 1, "shortest_Å": 2.96, "mean_Å": 2.96}, "Zr": {"count": 8, "shortest_Å": 2.84, "mean_Å": 3.02}}, "charge_e": 0.64, "volume_Å³": 8.3, "moment_μB": 0.0, "atoms_near": "Zr 0.74 -2.61 -0.85; Zr -2.01 1.16 1.66; Zr 1.92 1.15 1.83; Zr 2.24 1.02 -1.55; Ni -0.23 2.80 0.93; Zr -1.46 -2.01 1.83; Zr -0.92 2.28 -1.88; Zr -2.91 -0.95 -0.74; Zr 0.15 -0.55 -3.25"}, "moving_most_across_the_top": "Ni, 4.5 Å from the guest", "at_the_end": {"neighbours": {"Ni": {"count": 3, "shortest_Å": 2.86, "mean_Å": 3.02}, "Zr": {"count": 10, "shortest_Å": 2.82, "mean_Å": 3.26}}, "charge_e": 0.68, "volume_Å³": 8.2, "moment_μB": 0.0}, "jump_Å": 3.42, "neighbours_left_behind": 6, "other_atoms_that_moved_over_1_Å": [], "band": [[0.0, 0.0], [0.1, 0.02], [0.3, 0.09], [0.7, 0.06], [1.2, 0.07], [1.7, -0.02], [2.2, -0.08], [2.9, -0.15], [3.2, -0.25], [3.4, -0.36]], "moved_with_spin": false, "rise_in_the_cell's_pressure_from_start_to_top_GPa": 0.14, "estimated_change_at_a_relaxed_volume_eV": {"barrier": 0.0}}}], "run_times": ["r²SCAN relaxations and elastic bands in our DFT code, for a hop into a vacancy, 3 runs (99 atoms): 35 to 52 s each on one H200.", "searches for lower electronic states, and single points in r²SCAN, PBEsol and RPBE, in our DFT code, 7 runs (99 to 100 atoms): 38 to 144 s each on one H200.", "a search for paths on the learned potential PET-MAD-S 1.6, 4 runs (99 atoms): 70 to 612 s each on 4 vCPUs (AMD EPYC).", "r²SCAN relaxations and elastic bands in our DFT code, for a hop into a vacancy, 5 runs (99 atoms): 22 to 56 s each on one H100.", "searches for lower electronic states, and single points in r²SCAN, PBEsol and RPBE, in our DFT code, 8 runs (99 to 100 atoms): 44 to 152 s each on one H100.", "r²SCAN relaxations in our DFT code, of a guest on the host's site, 4 runs (100 atoms): 257 to 323 s each on 8 vCPUs (AMD EPYC 9755).", "r²SCAN relaxation of an element's crystal in our DFT code, 3 runs (1 to 2 atoms): 7 to 12 s each on 8 vCPUs (AMD EPYC).", "PBEsol relaxation of an element's crystal in our DFT code, 3 runs (1 to 2 atoms): 6 to 8 s each on 8 vCPUs (AMD EPYC).", "RPBE relaxation of an element's crystal in our DFT code, 3 runs (1 to 2 atoms): 7 to 9 s each on 8 vCPUs (AMD EPYC)."]}